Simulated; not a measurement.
{"material": "Zr₅Ge₃ on O-terminated diamond(111)", "family": "contacts to diamond", "design": {"semiconductor": "diamond", "face": "(111)", "contact": "Zr5Ge3", "termination": "O"}, "name": "Zr₅Ge₃ on O-terminated diamond(111)", "semiconductor": "diamond", "semiconductor_face": "(111)", "contact": "Zr5Ge3", "contact_structure": "Mn₅Si₃ type", "contact_space_group": "P6_3/mcm", "spin": "none, so any magnetic order is left out", "terminating_element": "O", "segregated_element": null, "method": "Periodic cells of alternating semiconductor and contact, each with two interfaces and its own orientation of the contact, which takes the strain. The learned potential PET-MAD chose each cell's endings and arrangement. Our DFT code then relaxed all but the semiconductor's middle in r²SCAN (PAW, 480 eV). A barrier joins r²SCAN's Fermi level to the bulk's HSE06 band edges through the electrostatic potential in that middle, with spin–orbit coupling in the valence edge. It and the interface energy are means of the cell's two interfaces. The interface energy is against the bulk semiconductor and the strained contact, whose strain energy is the learned potential's, at the chemical potentials given, which are in the middle of any range that is left free, and against the pure element for any added atoms. That with no reservoir has each cell at the potentials that favour it least, of those that the two crystals allow. A relaxation has settled once its forces are under 0.12 eV/Å and the next step promises under 0.03 eV, or once they are under 0.35 eV/Å and two steps have gained under 0.03 eV.", "check_against_measurements": {"summary": "This method failed its comparison with measurements on such contacts. Against published hole barriers of 38 contacts on bare or terminated diamond, it was 0.62 eV off (root mean square), and 0.31 eV too high on average. The difference between two contacts or terminations was 0.66 eV off, which ties with the 0.67 eV of predicting none. Compounds and interface energies are unchecked. That comparison came before terminated faces were made to keep their order, and a rerun of most of those cases was no better. The calculated gap is 5.30 eV, against a measured 5.47 (as quoted by Baumann and Nemanich, Journal of Applied Physics 83, 2072, 1998). So these values are this method's, and aren't known to be a real contact's.", "properties": {}}, "notes": ["with one cell, the barrier is that of the arrangement found, and another search could give a different one", "the interface energy includes the added atoms' binding, against their own gas or crystal, so it can be negative", "every interface is clean and at 0 K; the search lets the outer 3 to 4 Å of each crystal mix, which for a reactive metal can take up most or all of the contact, as that may be only 11 Å thick", "the search is short and can miss the lowest arrangement, and the barriers have no image lowering or band bending", "the k-mesh is shifted to leave out the zone's centre, so states at a band's very edge aren't sampled; a negative barrier means that the Fermi level lies in the band, and its size is rough", "VASP supplied the band edges' small steps from the k-mesh to the true extrema, and the spin–orbit shift", "each face has one terminating atom for each of its outer atoms, and the search favoured arrangements that keep that layer on it under the contact"], "electron_barrier_eV": 3.45, "hole_barrier_eV": 1.85, "hse06_band_gap_eV": 5.3, "interface_energy_J_per_m2": -5.5, "interface_energy_with_no_reservoir_J_per_m2": -5.5, "values_are": "means over the cells", "cells_without_a_result": 0, "barrier_standard_error_eV": 0.52, "barrier_standard_error_is": "from the 0.52 eV by which such a contact's cells usually scatter", "chemical_potentials_against_the_elements_eV": {"C": 0.0, "Zr": -0.71, "Ge": -1.18}, "cells": [{"contact_face": "(0001)", "contact_strains_percent": [-6.6, -6.6], "area_angstrom2": 49.4, "formula": "C198Ge15O18Zr25", "electron_barrier_eV": 3.45, "hole_barrier_eV": 1.85, "interface_energy_J_per_m2": -5.5, "k_mesh": [4, 4, 1], "largest_force_eV_per_angstrom": 0.193, "relaxation_settled": true, "thickest_mixed_layer_angstrom": 0.0, "contact_atoms": 40, "contact_atoms_over_3.6_angstrom_from_the_semiconductors": 32, "structure_from_the_learned_potential": {"lattice_angstrom": [[7.553, 0.0, 0.0], [-3.777, 6.541, 0.0], [0.184, 0.893, 41.695]], "species": ["Zr", "Zr", "Ge", "Ge", "Ge", "Zr", "Zr", "Zr", "Zr", "O", "O", "O", "O", "O", "O", "O", "O", "O", "C", "C", "C", "C", "C", "C", "C", "C", "C", "C", "C", "C", "C", "C", "C", "C", "C", "C", "C", "C", "C", "C", "C", "C", "C", "C", "C", "C", "C", "C", "C", "C", "C", "C", "C", "C", "C", "C", "C", "C", "C", "C", "C", "C", "C", "C", "C", "C", "C", "C", "C", "C", "C", "C", "C", "C", "C", "C", "C", "C", "C", "C", "C", "C", "C", "C", "C", "C", "C", "C", "C", "C", "C", "C", "C", "C", "C", "C", "C", "C", "C", "C", "C", "C", "C", "C", "C", "C", "C", "C", "C", "C", "C", "C", "C", "C", "C", "C", "C", "C", "C", "C", "C", "C", "C", "C", "C", "C", "C", "C", "C", "C", "C", "C", "C", "C", "C", "C", "C", "C", "C", "C", "C", "C", "C", "C", "C", "C", "C", "C", "C", "C", "C", "C", "C", "C", "C", "C", "C", "C", "C", "C", "C", "C", "C", "C", "C", "C", "C", "C", "C", "C", "C", "C", "C", "C", "C", "C", "C", "C", "C", "C", "C", "C", "C", "C", "C", "C", "C", "C", "C", "C", "C", "C", "C", "C", "C", "C", "C", "C", "C", "C", "C", "C", "C", "C", "C", "C", "C", "C", "C", "C", "C", "C", "C", "C", "C", "C", "O", "O", "O", "O", "O", "O", "O", "O", "O", "Zr", "Zr", "Zr", "Zr", "Ge", "Ge", "Ge", "Zr", "Zr", "Ge", "Zr", "Ge", "Zr", "Ge", "Zr", "Zr", "Zr", "Ge", "Ge", "Zr", "Ge", "Zr", "Zr", "Zr", "Zr", "Ge", "Zr", "Ge", "Zr", "Ge", "Zr"], "cartesian_positions_angstrom": [[0.155, 6.181, -16.306], [0.019, 1.648, -16.105], [-1.013, 4.071, -15.025], [2.511, 5.971, -15.042], [2.589, 1.531, -14.976], [-2.9, 5.915, -13.351], [1.51, 3.375, -13.264], [0.149, 6.071, -13.252], [5.125, 2.559, -13.254], [5.014, 4.322, -12.011], [0.039, 4.377, -12.002], [-1.325, 6.532, -11.96], [3.734, 2.166, -11.935], [2.536, 4.364, -11.931], [-1.204, 2.176, -11.884], [1.238, 2.129, -11.872], [5.101, 0.065, -11.872], [7.501, 0.014, -11.852], [0.018, 4.372, -10.566], [5.028, 4.354, -10.567], [-1.278, 6.533, -10.54], [2.519, 4.359, -10.535], [3.766, 2.181, -10.531], [1.25, 2.169, -10.497], [-1.246, 2.179, -10.502], [5.05, 0.022, -10.496], [7.539, 0.005, -10.488], [-1.259, 5.079, -10.05], [1.266, 5.094, -10.017], [5.034, 2.909, -10.024], [3.767, 0.729, -10.019], [3.772, 5.08, -10.02], [0.001, 2.918, -10.004], [2.514, 2.905, -10.004], [1.255, 0.722, -9.991], [6.296, 0.734, -9.967], [-1.262, 5.081, -8.49], [1.258, 5.087, -8.472], [3.769, 0.73, -8.475], [5.03, 2.912, -8.477], [2.517, 2.907, -8.467], [-0.001, 2.917, -8.468], [3.779, 5.084, -8.476], [1.255, 0.72, -8.463], [6.298, 0.731, -8.455], [-1.262, 3.635, -7.963], [-0.006, 5.815, -7.968], [1.257, 3.634, -7.956], [-2.515, 5.809, -7.959], [3.774, 3.636, -7.957], [2.518, 5.814, -7.956], [5.035, 1.455, -7.957], [2.512, 1.451, -7.953], [-0.0, 1.46, -7.947], [1.257, 3.638, -6.418], [-1.263, 3.637, -6.419], [-0.003, 5.814, -6.423], [-2.518, 5.812, -6.417], [2.516, 5.813, -6.417], [5.031, 1.457, -6.42], [3.776, 3.633, -6.416], [2.518, 1.455, -6.416], [-0.0, 1.457, -6.413], [5.032, 0.002, -5.906], [3.776, 6.542, -5.906], [2.516, 0.002, -5.908], [-0.002, 4.362, -5.906], [5.032, 4.361, -5.904], [2.516, 4.36, -5.904], [6.292, 2.183, -5.906], [3.775, 2.18, -5.902], [1.259, 2.183, -5.905], [5.036, -0.001, -4.366], [-2.515, 4.362, -4.365], [7.547, -0.001, -4.366], [2.518, 4.365, -4.364], [-1.26, 6.544, -4.368], [-0.006, 4.36, -4.366], [1.261, 2.18, -4.366], [3.771, 2.178, -4.363], [6.294, 2.184, -4.367], [5.032, 2.906, -3.854], [3.78, 5.087, -3.853], [6.291, 0.732, -3.852], [0.002, 2.906, -3.853], [-1.259, 5.092, -3.852], [1.254, 0.726, -3.853], [2.516, 2.91, -3.852], [1.254, 5.086, -3.854], [3.778, 0.724, -3.852], [5.036, 2.907, -2.313], [3.777, 5.088, -2.313], [6.294, 0.727, -2.313], [0.0, 2.907, -2.313], [-1.259, 5.088, -2.313], [1.259, 0.727, -2.313], [2.518, 2.907, -2.313], [1.259, 5.088, -2.313], [3.777, 0.727, -2.313], [-1.259, 3.634, -1.799], [-2.518, 5.814, -1.799], [0.0, 1.454, -1.799], [1.259, 3.634, -1.799], [0.0, 5.814, -1.799], [2.518, 1.454, -1.799], [3.777, 3.634, -1.799], [2.518, 5.814, -1.799], [5.036, 1.454, -1.799], [-1.259, 3.634, -0.257], [-2.518, 5.814, -0.257], [0.0, 1.454, -0.257], [1.259, 3.634, -0.257], [0.0, 5.814, -0.257], [2.518, 1.454, -0.257], [3.777, 3.634, -0.257], [2.518, 5.814, -0.257], [5.036, 1.454, -0.257], [0.0, 4.361, 0.257], [-1.259, 6.541, 0.257], [1.259, 2.18, 0.257], [2.518, 4.361, 0.257], [1.259, 6.541, 0.257], [3.777, 2.18, 0.257], [5.036, 4.361, 0.257], [0.0, 0.0, 0.257], [-1.259, 2.18, 0.257], [0.0, 4.361, 1.799], [-1.259, 6.541, 1.799], [1.259, 2.18, 1.799], [2.518, 4.361, 1.799], [1.259, 6.541, 1.799], [3.777, 2.18, 1.799], [5.036, 4.361, 1.799], [0.0, 0.0, 1.799], [-1.259, 2.18, 1.799], [1.259, 5.088, 2.313], [3.777, 0.727, 2.313], [2.518, 2.907, 2.313], [3.777, 5.088, 2.313], [6.294, 0.727, 2.313], [5.036, 2.907, 2.313], [-1.259, 5.088, 2.313], [1.259, 0.727, 2.313], [0.0, 2.907, 2.313], [1.257, 5.09, 3.852], [3.774, 0.728, 3.852], [2.514, 2.91, 3.853], [3.776, 5.085, 3.854], [6.288, 0.727, 3.853], [5.034, 2.905, 3.852], [-1.261, 5.083, 3.852], [1.257, 0.73, 3.852], [-0.002, 2.901, 3.853], [-0.004, 5.816, 4.362], [-2.517, 5.816, 4.361], [-1.261, 3.629, 4.364], [1.254, 3.635, 4.362], [2.517, 5.815, 4.366], [5.031, 1.453, 4.369], [2.517, 1.455, 4.364], [-0.004, 1.448, 4.367], [3.777, 3.63, 4.367], [-0.007, 5.81, 5.903], [-1.263, 3.635, 5.904], [1.253, 3.636, 5.902], [-2.519, 5.817, 5.9], [2.515, 5.818, 5.907], [5.036, 1.453, 5.909], [2.514, 1.458, 5.902], [3.771, 3.635, 5.906], [-0.002, 1.453, 5.906], [-0.004, 4.358, 6.418], [-2.524, 4.363, 6.416], [-1.261, 6.547, 6.417], [2.514, 4.36, 6.417], [1.259, 2.183, 6.422], [3.775, 2.181, 6.418], [1.251, 6.54, 6.419], [-1.261, 2.183, 6.418], [3.778, 6.54, 6.422], [-0.004, 4.367, 7.951], [-2.528, 4.359, 7.955], [-1.262, 6.546, 7.957], [1.258, 2.182, 7.962], [2.521, 4.36, 7.96], [3.767, 2.184, 7.961], [-1.268, 2.189, 7.956], [1.255, 6.543, 7.959], [-0.008, 0.008, 7.965], [-0.003, 2.91, 8.458], [-1.271, 5.09, 8.457], [1.264, 5.086, 8.463], [3.774, 5.091, 8.479], [2.516, 2.905, 8.49], [5.02, 2.91, 8.476], [3.774, 0.733, 8.477], [6.283, 0.736, 8.475], [1.258, 0.73, 8.478], [-0.01, 2.918, 9.978], [-1.264, 5.09, 9.98], [1.257, 5.078, 9.993], [6.288, 0.734, 10.012], [5.023, 2.912, 10.021], [3.764, 5.099, 10.027], [3.768, 0.73, 10.028], [1.256, 0.724, 10.021], [2.517, 2.898, 10.049], [-1.262, 3.645, 10.495], [0.001, 5.794, 10.49], [-0.009, 1.472, 10.499], [1.247, 3.62, 10.512], [2.504, 5.827, 10.537], [-2.521, 5.81, 10.531], [5.035, 1.466, 10.539], [3.769, 3.65, 10.568], [2.51, 1.436, 10.58], [-1.227, 3.682, 11.861], [0.006, 5.723, 11.862], [-0.035, 1.503, 11.88], [1.225, 3.596, 11.895], [-2.523, 5.789, 11.925], [2.514, 5.859, 11.939], [5.054, 1.514, 11.955], [3.762, 3.66, 12.011], [2.517, 1.41, 12.023], [2.214, 4.433, 13.253], [0.916, 0.623, 13.258], [3.956, 0.437, 13.255], [5.336, 3.155, 13.368], [6.325, 0.622, 14.982], [2.811, 2.459, 15.022], [-1.095, 4.98, 15.031], [0.227, 2.775, 16.096], [3.989, 0.38, 16.304], [0.993, 4.82, 17.941], [3.09, 6.447, 17.879], [1.732, 0.936, 17.846], [3.109, 3.234, 17.939], [5.546, 2.239, 17.777], [-1.742, 4.849, 18.101], [0.226, 2.633, 19.328], [4.04, 0.526, 19.345], [6.306, 0.916, 20.867], [2.532, 2.248, 20.85], [-2.591, 6.45, 20.869], [-0.503, 4.84, 20.81], [4.954, 3.265, 21.011], [2.21, 4.85, 20.671], [4.033, 0.439, 22.346], [0.289, 2.691, 22.36], [1.009, 4.799, 23.925], [3.121, 6.378, 23.6], [1.753, 0.909, 23.807], [3.116, 3.231, 23.74], [5.577, 2.226, 23.752], [-1.664, 4.842, 23.837]]}, "structure_relaxed_in_r2scan": {"lattice_angstrom": [[7.553, 0.0, 0.0], [-3.777, 6.541, 0.0], [0.089, 0.947, 41.64]], "species": ["Zr", "Zr", "Ge", "Ge", "Ge", "Zr", "Zr", "Zr", "Zr", "O", "O", "O", "O", "O", "O", "O", "O", "O", "C", "C", "C", "C", "C", "C", "C", "C", "C", "C", "C", "C", "C", "C", "C", "C", "C", "C", "C", "C", "C", "C", "C", "C", "C", "C", "C", "C", "C", "C", "C", "C", "C", "C", "C", "C", "C", "C", "C", "C", "C", "C", "C", "C", "C", "C", "C", "C", "C", "C", "C", "C", "C", "C", "C", "C", "C", "C", "C", "C", "C", "C", "C", "C", "C", "C", "C", "C", "C", "C", "C", "C", "C", "C", "C", "C", "C", "C", "C", "C", "C", "C", "C", "C", "C", "C", "C", "C", "C", "C", "C", "C", "C", "C", "C", "C", "C", "C", "C", "C", "C", "C", "C", "C", "C", "C", "C", "C", "C", "C", "C", "C", "C", "C", "C", "C", "C", "C", "C", "C", "C", "C", "C", "C", "C", "C", "C", "C", "C", "C", "C", "C", "C", "C", "C", "C", "C", "C", "C", "C", "C", "C", "C", "C", "C", "C", "C", "C", "C", "C", "C", "C", "C", "C", "C", "C", "C", "C", "C", "C", "C", "C", "C", "C", "C", "C", "C", "C", "C", "C", "C", "C", "C", "C", "C", "C", "C", "C", "C", "C", "C", "C", "C", "C", "C", "C", "C", "C", "C", "C", "C", "C", "C", "C", "C", "C", "C", "C", "O", "O", "O", "O", "O", "O", "O", "O", "O", "Zr", "Zr", "Zr", "Zr", "Ge", "Ge", "Ge", "Zr", "Zr", "Ge", "Zr", "Ge", "Zr", "Ge", "Zr", "Zr", "Zr", "Ge", "Ge", "Zr", "Ge", "Zr", "Zr", "Zr", "Zr", "Ge", "Zr", "Ge", "Zr", "Ge", "Zr"], "cartesian_positions_angstrom": [[0.195, 6.168, -16.34], [-0.016, 1.695, -16.098], [-1.008, 4.079, -15.046], [2.513, 5.988, -15.011], [2.595, 1.538, -15.013], [-2.915, 5.913, -13.351], [1.551, 3.354, -13.258], [0.152, 6.094, -13.265], [5.124, 2.582, -13.281], [5.019, 4.323, -12.021], [0.052, 4.381, -12.011], [-1.321, 6.537, -11.965], [3.725, 2.156, -11.953], [2.546, 4.374, -11.93], [-1.217, 2.184, -11.896], [1.241, 2.119, -11.88], [5.107, 0.064, -11.875], [7.498, 0.028, -11.862], [0.019, 4.368, -10.585], [5.029, 4.349, -10.585], [-1.277, 6.538, -10.551], [2.522, 4.364, -10.547], [3.763, 2.176, -10.555], [1.258, 2.167, -10.511], [-1.25, 2.184, -10.522], [5.053, 0.016, -10.507], [7.537, 0.0, -10.5], [-1.259, 5.082, -10.069], [1.263, 5.09, -10.027], [5.028, 2.906, -10.037], [3.77, 0.727, -10.031], [3.78, 5.078, -10.025], [0.006, 2.915, -10.024], [2.518, 2.909, -10.017], [1.254, 0.72, -10.003], [6.297, 0.738, -9.981], [-1.26, 5.083, -8.501], [1.259, 5.088, -8.484], [3.769, 0.726, -8.484], [5.033, 2.91, -8.485], [2.518, 2.907, -8.477], [0.003, 2.916, -8.481], [3.78, 5.082, -8.48], [1.261, 0.723, -8.471], [6.295, 0.731, -8.463], [-1.258, 3.637, -7.973], [-0.004, 5.812, -7.974], [1.26, 3.637, -7.964], [-2.515, 5.811, -7.969], [3.777, 3.633, -7.964], [2.518, 5.814, -7.963], [5.031, 1.455, -7.966], [2.517, 1.452, -7.959], [0.002, 1.457, -7.962], [1.259, 3.636, -6.423], [-1.26, 3.636, -6.427], [-0.002, 5.813, -6.428], [-2.515, 5.812, -6.426], [2.518, 5.813, -6.423], [5.032, 1.456, -6.425], [3.778, 3.633, -6.422], [2.517, 1.453, -6.419], [0.002, 1.456, -6.425], [5.034, 0.0, -5.912], [3.778, 6.541, -5.912], [2.518, -0.002, -5.909], [-0.001, 4.361, -5.911], [5.036, 4.36, -5.91], [2.518, 4.36, -5.909], [6.294, 2.182, -5.913], [3.776, 2.181, -5.908], [1.258, 2.182, -5.909], [5.036, -0.0, -4.368], [-2.518, 4.36, -4.369], [7.553, 0.0, -4.37], [2.519, 4.361, -4.368], [-1.258, 6.54, -4.367], [-0.002, 4.36, -4.368], [1.259, 2.18, -4.369], [3.775, 2.181, -4.368], [6.295, 2.181, -4.371], [5.036, 2.906, -3.855], [3.777, 5.088, -3.854], [6.294, 0.728, -3.855], [0.0, 2.907, -3.854], [-1.261, 5.087, -3.854], [1.259, 0.727, -3.855], [2.516, 2.908, -3.853], [1.258, 5.087, -3.856], [3.777, 0.728, -3.855], [5.036, 2.907, -2.313], [3.777, 5.088, -2.313], [6.294, 0.727, -2.313], [0.0, 2.907, -2.313], [-1.259, 5.088, -2.313], [1.259, 0.727, -2.313], [2.518, 2.907, -2.313], [1.259, 5.088, -2.313], [3.777, 0.727, -2.313], [-1.259, 3.634, -1.799], [-2.518, 5.814, -1.799], [0.0, 1.454, -1.799], [1.259, 3.634, -1.799], [0.0, 5.814, -1.799], [2.518, 1.454, -1.799], [3.777, 3.634, -1.799], [2.518, 5.814, -1.799], [5.036, 1.454, -1.799], [-1.259, 3.634, -0.257], [-2.518, 5.814, -0.257], [0.0, 1.454, -0.257], [1.259, 3.634, -0.257], [0.0, 5.814, -0.257], [2.518, 1.454, -0.257], [3.777, 3.634, -0.257], [2.518, 5.814, -0.257], [5.036, 1.454, -0.257], [0.0, 4.361, 0.257], [-1.259, 6.541, 0.257], [1.259, 2.18, 0.257], [2.518, 4.361, 0.257], [1.259, 6.541, 0.257], [3.777, 2.18, 0.257], [5.036, 4.361, 0.257], [0.0, 0.0, 0.257], [-1.259, 2.18, 0.257], [0.0, 4.361, 1.799], [-1.259, 6.541, 1.799], [1.259, 2.18, 1.799], [2.518, 4.361, 1.799], [1.259, 6.541, 1.799], [3.777, 2.18, 1.799], [5.036, 4.361, 1.799], [0.0, 0.0, 1.799], [-1.259, 2.18, 1.799], [1.259, 5.088, 2.313], [3.777, 0.727, 2.313], [2.518, 2.907, 2.313], [3.777, 5.088, 2.313], [6.294, 0.727, 2.313], [5.036, 2.907, 2.313], [-1.259, 5.088, 2.313], [1.259, 0.727, 2.313], [0.0, 2.907, 2.313], [1.26, 5.088, 3.856], [3.777, 0.729, 3.854], [2.521, 2.906, 3.854], [3.776, 5.084, 3.854], [6.293, 0.726, 3.855], [5.036, 2.905, 3.854], [-1.258, 5.088, 3.854], [1.255, 0.725, 3.855], [-0.0, 2.908, 3.854], [0.0, 5.816, 4.369], [-2.519, 5.813, 4.368], [-1.26, 3.634, 4.367], [1.261, 3.632, 4.366], [2.52, 5.814, 4.369], [5.036, 1.454, 4.373], [2.515, 1.452, 4.367], [-0.003, 1.455, 4.367], [3.778, 3.632, 4.37], [0.001, 5.813, 5.91], [-1.259, 3.638, 5.907], [1.262, 3.633, 5.907], [-2.517, 5.815, 5.91], [2.518, 5.816, 5.912], [5.037, 1.455, 5.915], [2.514, 1.456, 5.909], [3.777, 3.632, 5.911], [-0.002, 1.454, 5.91], [0.003, 4.359, 6.42], [-2.52, 4.361, 6.424], [-1.258, 6.545, 6.422], [2.52, 4.36, 6.423], [1.257, 2.181, 6.426], [3.774, 2.178, 6.425], [1.257, 6.542, 6.426], [-1.26, 2.186, 6.424], [3.778, 6.542, 6.426], [0.003, 4.363, 7.956], [-2.519, 4.363, 7.965], [-1.258, 6.547, 7.964], [1.262, 2.184, 7.968], [2.518, 4.354, 7.967], [3.778, 2.182, 7.971], [-1.263, 2.181, 7.964], [1.26, 6.543, 7.969], [0.001, -0.001, 7.972], [-0.002, 2.91, 8.464], [-1.258, 5.093, 8.467], [1.266, 5.086, 8.476], [3.772, 5.083, 8.484], [2.525, 2.901, 8.496], [5.03, 2.913, 8.485], [3.777, 0.731, 8.488], [6.292, 0.729, 8.482], [1.262, 0.731, 8.483], [-0.0, 2.909, 9.987], [-1.259, 5.089, 9.996], [1.268, 5.079, 10.01], [6.292, 0.734, 10.022], [5.034, 2.914, 10.034], [3.775, 5.09, 10.035], [3.778, 0.726, 10.043], [1.262, 0.724, 10.027], [2.523, 2.897, 10.058], [-1.248, 3.643, 10.511], [0.009, 5.79, 10.511], [-0.004, 1.465, 10.512], [1.252, 3.62, 10.521], [2.52, 5.827, 10.548], [-2.518, 5.809, 10.544], [5.039, 1.469, 10.552], [3.776, 3.645, 10.58], [2.515, 1.431, 10.59], [-1.202, 3.672, 11.873], [0.022, 5.722, 11.881], [-0.037, 1.503, 11.882], [1.228, 3.586, 11.895], [-2.508, 5.785, 11.926], [2.518, 5.864, 11.944], [5.059, 1.509, 11.962], [3.765, 3.657, 12.016], [2.518, 1.395, 12.019], [2.214, 4.421, 13.25], [0.887, 0.61, 13.258], [3.957, 0.453, 13.279], [5.343, 3.172, 13.371], [6.337, 0.661, 15.009], [2.789, 2.46, 15.052], [-1.105, 5.016, 15.007], [0.218, 2.844, 16.095], [4.014, 0.38, 16.34], [0.968, 4.825, 17.962], [3.067, 6.42, 17.92], [1.676, 0.916, 17.757], [3.072, 3.246, 17.976], [5.494, 2.243, 17.862], [-1.771, 4.848, 18.003], [0.21, 2.626, 19.289], [3.944, 0.505, 19.322], [6.256, 0.887, 20.815], [2.473, 2.265, 20.821], [-2.667, 6.428, 20.824], [-0.597, 4.835, 20.814], [4.911, 3.21, 20.832], [2.085, 4.843, 20.822], [3.94, 0.479, 22.313], [0.222, 2.648, 22.346], [0.954, 4.819, 23.794], [3.06, 6.406, 23.621], [1.677, 0.912, 23.851], [3.051, 3.263, 23.669], [5.489, 2.256, 23.683], [-1.753, 4.863, 23.702]]}}], "run_times": ["structure search with the learned potential PET-MAD (256 atoms): 1,621 s on 16 vCPUs (AMD EPYC).", "r²SCAN relaxation in our DFT code (256 atoms): 476 s on 16 vCPUs (AMD EPYC).", "r²SCAN single point in our DFT code (256 atoms): 885 s on 16 vCPUs (AMD EPYC)."]}